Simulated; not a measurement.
{"formula": "YNb2Ga4", "space_group": "I4/mmm", "property": "plasma frequency and Fermi velocity", "method": {"name": "r²SCAN", "program": "The DFT code and BoltzTraP2 26.3.1", "known_error": "In our tests on 28 metals, its plasma frequencies missed the measured ones by 13% in the median and were mostly too high, most of all in the magnets Fe and FeSn, at 1.7 and 2.6 times the measured."}, "notes": ["BoltzTraP2 interpolated the bands from 1063 irreducible k-points. The sums over the Fermi surface are at 300 K, without spin–orbit coupling. The plasma frequency is Drude's, unscreened. All electrons are taken to have one mean free path λ, which isn't calculated. Correlations that make electrons heavier are left out."], "structure": {"cell": {"a": 6.722, "c": 5.562}, "sites": [["Y", "2a", 0, 0, 0], ["Nb", "4d", 0, 0.5, 0.25], ["Ga", "8h", 0.3053, 0.3053, 0]], "relaxed_in": "r²SCAN", "starting_structure": "a calculated one, made by putting other elements into a structure from the Materials Project or the Crystallography Open Database and relaxing it with the learned potential PET-OMat"}, "values": {"plasma_frequency_eV": 3.57, "rms_fermi_velocity_1e5_m_per_s": 4.87, "resistivity_times_mean_free_path_1e-16_ohm_m2": 19.7, "lowest_plasma_frequency_eV": 3.31, "highest_plasma_frequency_eV": 4.05, "resistivity_times_mean_free_path_along_best_axis_1e-16_ohm_m2": 16.9, "resistivity_times_mean_free_path_along_worst_axis_1e-16_ohm_m2": 21.5}, "ground_state": {"method": "r²SCAN", "program": "dft", "energy_above_hull_meV_per_atom": 26, "magnetic_order": "none"}, "notes_on_the_results": {"notes": ["The plasma frequency is 3.31 eV in the ab plane and 4.05 along c, with a root mean square of 3.57. On their own k-mesh, these sums have 0.37 states per eV and atom at the Fermi level.", "The resistivity times λ is 21.5 × 10⁻¹⁶ Ω m² in the ab plane and 16.9 along c, with a harmonic mean of 19.7."]}, "run_times": {"this_property": ["r²SCAN single point with band energies, 2 runs (7 atoms, 7×7×7 k-mesh): 14 s (bands at 75 k-points) and 16 s (bands at 163 k-points) on 4 vCPUs (AMD EPYC).", "r²SCAN single point with band energies, 5 runs (7 atoms, 7×7×7 k-mesh): from 9 s (bands at 320 k-points) to 15 s (bands at 1,063 k-points) on 16 vCPUs, summing to 53 s.", "BoltzTraP2, band interpolation and Boltzmann transport, 4 runs (7 atoms, 5 bands): from 4 s (75 irreducible k-points) to 12 s (1,063 irreducible k-points) on 4 vCPUs (AMD EPYC), summing to 28 s.", "Together these used 18 vCPU-minutes."]}}